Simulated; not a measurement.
{"formula": "CuGaGeS4", "space_group": "I-4", "property": "lattice thermal conductivity", "of": {"temperature_K": 600}, "method": {"name": "the phonons' Boltzmann equation with three-phonon, four-phonon and isotope scattering, and wave-like tunnelling between branches, on forces from r²SCAN", "program": "The DFT code, phono3py 4.13 and FourPhonon 1.3, with our own scripts for the force constants", "known_error": "In our test of r²SCAN near 300 K on 44 crystals that are bonded in three dimensions, it lay typically 13% above single crystals' measured values and 50% above polycrystals', and one in ten was off by a factor of 2."}, "notes": ["The crystal is taken as perfectly ordered, and any mixing of its elements on one kind of site, as in a solid solution, would usually lower the conductivity, and greatly if their masses differ widely.", "The conductivity is a mean over directions, for the perfect lattice as it is at 0 K, whether or not that survives to this temperature.", "The force constants were fitted to the forces in 206 randomly displaced supercells, with Born charges found by perturbation theory with r²SCAN.", "The strongest bonds set the cubic forces' share, which says little of a loosely held atom.", "The carriers' medians are weighted by the heat that each mode carries, and that of the free path needn't be the product of the other two. These medians follow whichever modes still carry the heat, so more scattering can raise them.", "Branches are counted from the lowest at each wavevector.", "The phonons' mesh has 1,694 wavevectors, and a listed mode's share of the heat is that of all its equivalent wavevectors together. The modes nearest Γ also stand for the longer waves that the mesh misses, so their shares, and those of the lowest frequencies, depend on the mesh. The four-phonon rates are sampled at random, so the lifetime and share of a mode that is scattered mostly that way can be far off.", "Tunnelling between branches is in the conductivity, and is left out of the shares of the heat and of the medians.", "Wavevectors q are in the reciprocal axes of the conventional cell.", "The remaining notes are on the crystal's structure and ground state.", "r²SCAN puts Cu's and Ag's filled d levels too high, so such a compound's gap is typically 0.6 to 1.1 eV too narrow, and can close."], "structure": {"cell": {"a": 5.246, "c": 10.254}, "sites": [["Cu", "2a", 0, 0, 0], ["Ga", "2c", 0, 0.5, 0.25], ["Ge", "2b", 0, 0, 0.5], ["S", "8g", 0.2367, 0.2533, 0.6278]], "relaxed_in": "r²SCAN", "starting_structure": "a calculated one, made by putting other elements into a structure from the Materials Project or the Crystallography Open Database and relaxing it with the learned potential PET-OMat"}, "values": {"conductivity_W_per_m_K": 4.8, "conductivity_by_axis_W_per_m_K": {"a": 4.5, "b": 4.5, "c": 5.4}, "isotopically_pure_conductivity_W_per_m_K": 4.9, "conductivity_in_100_nm_grains_W_per_m_K": 2.8, "conductivity_by_axis_within_one_100_nm_grain_W_per_m_K": {"a": 2.6, "b": 2.6, "c": 3.0}, "frequency_below_which_heat_is_carried_in_100_nm_grains_cm-1": {"50%": 55, "90%": 82}, "percent_of_heat_by_the_lowest_three_branches_in_100_nm_grains": 93, "lattice_thermal_diffusivity_mm2_per_s": 2.4, "isochoric_heat_capacity_MJ_per_m3_K": 1.99, "heat_carriers": {"median_free_path_nm": 64, "median_speed_km_per_s": 2.8, "median_lifetime_ps": 23, "percent_of_heat_capacity_that_carries_half_the_heat": 0.71}, "frequency_below_which_heat_is_carried_cm-1": {"50%": 48, "90%": 75}, "percent_of_heat_by_frequency_cm-1": {"0 to 20": 11, "20 to 30": 15, "30 to 40": 13, "40 to 50": 17, "50 to 60": 17, "60 to 70": 14, "70 to 80": 7, "80 to 90": 2, "over 90": 4}, "percent_of_heat_by_branch": {"1": 39, "2": 30, "3": 27, "4": 0, "5": 1, "6": 1, "7 to 21": 2}, "modes_that_carry_the_most_heat": [{"branch": 3, "at": "q = (1/11, 0, 0)", "equivalent_wavevectors": 4, "frequency_cm-1": 26, "speed_km_per_s": 4.3, "lifetime_ps": 80, "percent_of_heat": 4.5}, {"branch": 3, "at": "q = (1/11, 0, 1/7)", "equivalent_wavevectors": 8, "frequency_cm-1": 37, "speed_km_per_s": 4.8, "lifetime_ps": 31, "percent_of_heat": 3.4}, {"branch": 1, "at": "q = (1/11, 0, 1/7)", "equivalent_wavevectors": 8, "frequency_cm-1": 17, "speed_km_per_s": 2.4, "lifetime_ps": 120, "percent_of_heat": 3.1}, {"branch": 3, "at": "q = (0, 0, 1/7)", "equivalent_wavevectors": 2, "frequency_cm-1": 22, "speed_km_per_s": 4.6, "lifetime_ps": 110, "percent_of_heat": 2.6}, {"branch": 3, "at": "q = (1/11, 1/11, 1/7)", "equivalent_wavevectors": 8, "frequency_cm-1": 49, "speed_km_per_s": 4.8, "lifetime_ps": 23, "percent_of_heat": 2.3}, {"branch": 1, "at": "q = (1/11, 0, 0)", "equivalent_wavevectors": 4, "frequency_cm-1": 19, "speed_km_per_s": 3.2, "lifetime_ps": 62, "percent_of_heat": 2.0}, {"branch": 2, "at": "q = (1/11, 0, 1/7)", "equivalent_wavevectors": 8, "frequency_cm-1": 26, "speed_km_per_s": 3.4, "lifetime_ps": 35, "percent_of_heat": 1.9}, {"branch": 3, "at": "q = (1/11, 0, 2/7)", "equivalent_wavevectors": 8, "frequency_cm-1": 53, "speed_km_per_s": 4.4, "lifetime_ps": 24, "percent_of_heat": 1.7}], "heat_capacity_weighted_anharmonic_linewidth_percent_of_frequency": 3.1, "that_linewidth_without_four_phonon_scattering_percent": 2.0, "cubic_forces_at_classical_thermal_displacements_percent_of_harmonic": 25, "four_phonon_percent_of_heat_carrying_phonons_scattering": 20, "tunnelling_percent_of_conductivity": 3}, "ground_state": {"method": "r²SCAN", "program": "dft", "energy_above_hull_meV_per_atom": 2, "magnetic_order": "none"}, "notes_on_the_results": {"notes": ["The conductivity would be 26% higher without four-phonon scattering, and unchanged in the relaxation-time approximation.", "Our own correction for the longest sound waves, which phono3py's mesh samples poorly, gives 12% of the conductivity.", "The grains' walls are taken to scatter every phonon. The conductivity in grains includes 0.13 W/(m K) of tunnelling, which was calculated again with the walls' scattering added to the modes' widths. The values by axis within one grain include tunnelling.", "By the fitted force constants, the lowest optical mode at Γ is 98 cm⁻¹, moving the atoms mostly perpendicular to c, with 53% of its kinetic energy on Cu, 26% on S and 21% on Ga; and the lowest mode of the waves that double the cell, at q = (1/2, 0, 1/2), is 65 cm⁻¹, with 30% of its kinetic energy on S, 28% on Cu, 26% on Ga and 16% on Ge. A mode can be low because its atoms are heavy, so these shares needn't show which atom is held most loosely.", "A separate calculation of its harmonic spectrum, by frozen waves, found no imaginary mode at its own wavevectors."]}, "run_times": {"this_property": ["Drawing of randomly displaced supercells: 1 s on 4 vCPUs (AMD EPYC).", "r²SCAN single point, 68 runs (35 atoms): from 7 s (12 k-points) to 15 s (24 k-points) on 16 vCPUs (AMD EPYC), summing to 11 min.", "r²SCAN single point, 142 runs: from 13 s (21 atoms, 18 k-points) to 30 s (28 atoms, 18 k-points) on 4 vCPUs (AMD EPYC), summing to 47 min.", "r²SCAN DFPT permittivity and Born charges with their ground state (7 atoms, 5×5×5 k-mesh, further k-points of its own for the field's response): 12 s on 16 vCPUs (AMD EPYC).", "phono3py and FourPhonon, phonon Boltzmann transport with three-phonon scattering and randomly sampled four-phonon processes, after a fit of force constants to given forces (7 atoms, 1,694 three-phonon q-points): 4.3 min on 16 vCPUs (AMD EPYC).", "Together these used 7.1 vCPU-hours."]}}